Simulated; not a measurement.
{"material": "amorphous Ge₁₁Te₈₉", "family": "selector and phase-change alloys", "design": {"base": "Te", "second": "Ge", "second_percent": 11, "third": null, "third_percent": 0, "fourth": null, "fourth_percent": 0}, "nominal_atomic_percent": {"Ge": 11.0, "Te": 89.0}, "method": "One cell of this glass, which learned potentials quenched from the melt and DFT then relaxed. One cell's values scatter about the glass's. The melts were cooled under a load, which was chosen to bring six trial glasses near their measured densities. So fast a quench leaves more disorder than a real glass has, and the composition may really crystallise or unmix. VASP then calculated the cells in r²SCAN+rVV10 at one k-point, without spin. A learned potential proposes how the ions follow a strain or a field, and directions in which it slides are pinned. That can leave one cell's modulus a fifth too high. The moduli are Voigt's averages, an upper bound. Neighbours are counted within 0.4 Å of the sum of their covalent radii but not across four-membered rings, and their means are over the atoms. The mean bond length averages each kind of bond's median. The formation energy is from the elements' crystals and molecules, with no correction. The electrons' responses are plain r²SCAN's. The spectrum is of independent electrons on a finer mesh, with the empty bands raised by HSE06's shift. Tauc's line is fitted where α is 100,000 to 400,000 per cm. The index is at 1550 nm, from that spectrum alone. The index leaves out the defects' absorption, below the Tauc gap or under 0.25 eV in r²SCAN. A nearly gapless cell's index can be a fifth from the others'.", "check_against_measurements": {"summary": "Against measurements on chalcogenide films and glasses, this method's mean error, and its root-mean-square error in a change, were: density 3% low and 4% (32 cases, and 1 with no value); Young's modulus 14% low and 20% (32 cases); index 7% high and 11% (18 cases); dielectric constant κ 4% high and 24% (8 cases, and 2 with no value); Tauc gap 22% low and 29% (27 cases). Over amorphous materials of all sorts, they were 1% high and 2% for 50 bond lengths, and 1% high and 13% for 53 coordination numbers. Between like materials the Tauc gap did no better than predicting no change. There were too few cases to judge dielectric constant κ. No formation energy or thermal conductivity was compared.", "properties": {"density": {"bar": "met", "least_change_taken_as_resolved": "10%"}, "Young's modulus": {"bar": "missed, with an error in a change of 20%, against a bar of 13% and 44% for predicting no change", "least_change_taken_as_resolved": "22%"}, "refractive index": {"bar": "missed, with an error in a change of 11%, against a bar of 3.5% and 22% for predicting no change", "least_change_taken_as_resolved": "13%"}, "mean bond length": {"bar": "missed, with an error in a change of 2.7% among films, against a bar of 2% and 22% for predicting no change", "least_change_taken_as_resolved": "4%"}, "mean coordination number": {"bar": "missed, with an error in a change of 13% (15% among films), against a bar of 10% and 69% for predicting no change", "least_change_taken_as_resolved": "17%"}}, "failed": {"Tauc gap, between like materials": "an error in a change of 29%, against a bar of 9% and 24% for predicting no change"}}, "atoms_in_the_cell": {"Ge": 11, "Te": 89}, "density_g_per_cm3": 5.499, "youngs_modulus_gpa": 18.354, "mean_coordination": 2.46, "mean_bond_length_angstrom": 2.766, "formation_energy_ev_per_atom": 0.104, "bulk_modulus_gpa": 14.969, "shear_modulus_gpa": 7.083, "failures": [], "structure_from_the_learned_potential": {"cubic_cell_side_angstrom": 15.144, "positions_angstrom": {"Ge": [[11.895, 5.106, 8.205], [5.804, 13.575, 0.861], [5.413, 4.745, 11.501], [11.189, 8.256, 10.008], [8.307, 2.472, 0.342], [10.911, 7.935, 3.306], [8.95, 11.804, 14.729], [2.358, 3.156, 6.806], [14.406, 7.731, 7.807], [14.858, 11.002, 9.901], [13.796, 5.462, 2.864]], "Te": [[7.872, 1.234, 9.117], [14.197, 14.996, 0.145], [13.952, 8.147, 10.58], [4.963, 0.62, 1.97], [13.003, 9.345, 3.998], [7.26, 2.919, 11.962], [8.653, 10.634, 1.936], [8.387, 8.346, 8.893], [14.096, 5.396, 11.583], [2.436, 9.126, 7.004], [5.837, 8.368, 10.065], [3.432, 9.124, 0.231], [11.769, 7.512, 7.184], [0.48, 1.45, 7.418], [6.074, 11.996, 8.236], [8.117, 10.33, 12.731], [10.177, 8.303, 0.88], [8.81, 14.18, 10.386], [14.893, 13.689, 9.303], [3.703, 12.492, 14.723], [2.699, 2.119, 0.619], [13.507, 2.48, 12.479], [1.485, 14.8, 1.322], [2.584, 7.805, 10.828], [12.599, 10.252, 13.082], [5.137, 4.844, 8.8], [3.933, 15.065, 5.551], [6.963, 12.815, 3.023], [7.871, 6.677, 5.623], [3.238, 12.784, 7.072], [4.919, 11.515, 12.43], [3.16, 6.358, 0.429], [0.187, 11.086, 1.141], [5.128, 8.185, 6.519], [7.615, 14.001, 14.196], [0.536, 11.46, 12.73], [8.688, 1.741, 2.808], [12.683, 11.17, 1.92], [0.364, 3.563, 14.979], [2.391, 3.342, 4.189], [10.277, 8.579, 12.712], [4.578, 9.209, 2.893], [8.957, 4.966, 0.047], [14.382, 4.317, 8.778], [14.905, 6.038, 5.2], [11.245, 5.361, 3.322], [9.009, 13.385, 6.127], [8.71, 11.142, 8.97], [12.932, 6.486, 14.159], [4.662, 2.11, 7.519], [8.385, 4.966, 9.188], [11.836, 2.034, 10.23], [0.983, 11.335, 3.814], [11.69, 14.426, 10.176], [3.887, 5.621, 4.448], [7.669, 0.619, 6.236], [2.287, 2.335, 10.809], [6.306, 7.017, 12.527], [2.286, 0.088, 12.459], [2.615, 10.34, 9.598], [10.166, 1.164, 14.126], [11.134, 13.679, 4.283], [14.613, 7.229, 1.097], [5.439, 13.807, 10.963], [11.925, 11.11, 10.052], [14.528, 10.403, 7.109], [6.261, 10.593, 5.831], [3.663, 11.778, 3.339], [10.755, 15.046, 1.643], [5.794, 5.643, 0.004], [1.344, 8.681, 13.152], [2.164, 5.183, 8.424], [1.14, 0.149, 5.05], [10.256, 3.459, 6.998], [11.833, 11.19, 7.244], [2.991, 4.365, 12.538], [6.024, 1.857, 14.301], [11.476, 3.701, 14.218], [1.826, 7.607, 4.154], [12.183, 2.674, 5.06], [6.44, 3.574, 3.449], [7.446, 6.043, 2.845], [2.682, 13.917, 9.637], [14.098, 2.965, 2.103], [9.104, 9.019, 4.925], [12.888, 0.121, 5.831], [11.415, 12.584, 14.186], [14.694, 14.349, 12.459], [10.792, 5.381, 10.599]]}}, "structure_relaxed_by_dft": {"cubic_cell_side_angstrom": 15.426, "positions_angstrom": {"Ge": [[12.017, 4.913, 8.563], [5.646, 13.867, 0.672], [5.398, 4.874, 11.447], [11.316, 8.19, 10.118], [8.224, 2.612, 0.204], [11.075, 7.953, 3.344], [8.943, 12.123, 14.956], [2.459, 3.181, 6.941], [14.752, 7.555, 8.469], [15.391, 11.199, 10.014], [14.171, 5.532, 3.077]], "Te": [[7.824, 0.92, 9.229], [14.405, 15.217, 15.098], [13.948, 8.418, 10.972], [4.707, 0.347, 2.157], [12.939, 9.653, 4.17], [7.371, 3.178, 11.982], [8.477, 10.786, 1.77], [8.505, 8.398, 9.336], [14.261, 5.713, 12.396], [2.383, 9.327, 7.461], [5.702, 8.665, 9.225], [3.207, 9.416, 0.309], [12.259, 7.284, 7.469], [0.692, 1.266, 7.191], [6.619, 12.268, 8.59], [8.263, 10.539, 12.912], [10.26, 8.388, 0.962], [9.398, 14.659, 10.736], [0.29, 13.635, 8.976], [3.657, 12.927, 14.601], [2.812, 1.754, 0.689], [13.948, 2.946, 13.407], [1.298, 14.792, 1.055], [2.158, 7.938, 11.446], [12.767, 10.763, 13.164], [5.271, 5.049, 8.791], [4.429, 15.169, 5.834], [6.644, 12.815, 2.815], [7.791, 6.684, 5.758], [3.893, 12.84, 7.278], [5.244, 11.69, 12.667], [3.005, 6.675, 0.162], [15.41, 11.368, 1.227], [5.417, 8.746, 6.344], [7.642, 14.374, 14.506], [0.473, 11.966, 12.826], [8.572, 1.74, 2.632], [12.691, 11.266, 1.908], [0.418, 3.666, 0.022], [2.754, 3.448, 4.336], [10.62, 8.994, 12.903], [4.617, 9.198, 3.04], [8.829, 5.179, 0.025], [14.214, 3.658, 9.418], [15.364, 6.087, 5.338], [11.588, 5.398, 3.326], [9.404, 13.462, 6.394], [9.315, 11.128, 9.272], [13.082, 6.895, 14.691], [4.898, 2.433, 7.789], [8.353, 5.119, 9.563], [11.961, 2.464, 10.951], [0.882, 11.067, 3.848], [12.091, 15.169, 10.305], [4.136, 5.789, 4.552], [7.723, 0.25, 6.438], [2.04, 2.68, 10.72], [6.173, 7.189, 12.433], [2.31, 0.355, 12.388], [2.793, 10.292, 10.07], [10.364, 1.502, 14.38], [11.209, 14.126, 4.418], [14.951, 7.312, 1.322], [6.007, 13.87, 11.035], [12.666, 11.931, 10.121], [14.948, 10.012, 7.376], [6.957, 10.996, 5.938], [3.614, 11.746, 3.441], [10.98, 15.395, 1.203], [5.704, 6.286, 15.003], [1.082, 9.243, 13.655], [1.515, 5.091, 8.442], [1.756, 0.026, 4.97], [10.301, 3.486, 7.184], [11.946, 10.931, 7.635], [3.046, 4.417, 12.593], [6.072, 2.015, 14.268], [11.606, 4.066, 14.851], [1.983, 7.734, 4.292], [12.289, 2.723, 5.358], [6.544, 3.644, 3.178], [8.037, 5.953, 2.806], [3.018, 13.985, 9.701], [14.607, 3.027, 2.361], [9.545, 8.716, 5.386], [13.091, 0.122, 5.862], [11.48, 13.063, 14.68], [15.142, 14.906, 12.301], [10.865, 5.593, 10.904]]}}, "run_times": ["melt and quench on a learned NEP in LAMMPS, and an anneal on PET-MAD-S 1.6, 6 runs (100 atoms): 949 to 1,029 s each on 4 vCPUs (AMD EPYC).", "r²SCAN+rVV10 relaxation in VASP, 6 runs (100 atoms): 738 to 3,631 s each on 16 vCPUs (AMD EPYC, Intel Xeon).", "a step, with no result, 4 runs: 70 to 111 s each on 16 vCPUs (AMD EPYC, Intel Xeon).", "r²SCAN+rVV10 elastic constants in VASP, 6 runs (100 atoms): 1,123 to 2,410 s each on 16 vCPUs (AMD EPYC, Intel Xeon).", "HSE06 levels in VASP, 4 runs (100 atoms): 155 to 273 s each on 16 vCPUs (AMD EPYC, Intel Xeon).", "r²SCAN optical spectrum in VASP, 4 runs (100 atoms): 601 to 811 s each on 16 vCPUs (AMD EPYC, Intel Xeon)."]}